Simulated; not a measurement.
{"formula": "SrErCuS3", "space_group": "Cmcm", "property": "Seebeck coefficient against doping and temperature", "of": {"carriers": "holes"}, "method": {"name": "Boltzmann equation at a constant relaxation time, on r²SCAN's bands with spin–orbit coupling", "program": "VASP 6.6.1 and BoltzTraP2 26.3.1", "known_error": "In our only tests with gaps over 1 eV in r²SCAN, on three oxides and TiCoSb, whose gaps reach 2.2 eV, it fell short of all 14 measured coefficients, typically by a third."}, "notes": ["The bands are VASP's, with its own PAW files, since our DFT code can't give spin–orbit coupling with the PAW files that we made to hold 4f in the core. So their gap without the coupling can differ from the ground state's.", "BoltzTraP2 interpolated the bands from 77 k-points that symmetry leaves distinct, and misses further points near the edges by about 6 meV.", "Each mass is that of one parabolic band with as many holes and the same conductivity or Seebeck coefficient.", "The values without an axis are for grains of all orientations side by side.", "While one sign of carrier conducts, the coefficient depends on how the relaxation time changes with energy, and not on its length. The second set of values has scattering in proportion to the density of states, which in doped crystals missed measurements by more, nearly always falling short, and sometimes had the wrong sign.", "Doping only moves the Fermi level in the static crystal's bands, which is crude at 10²¹ per cm³. Phonon drag and polarons are left out, and whether the crystal can be so doped or so heated isn't calculated.", "The remaining notes are on the crystal's structure and ground state.", "Er is calculated as trivalent, with its 4f electrons held in the core, so their moment and levels are left out. Its PAW file is pslibrary's, regenerated with an added f projector that was set by agreement with VASP.", "r²SCAN puts Cu's and Ag's filled d levels too high, so such a compound's gap is typically 0.6 to 1.1 eV too narrow, and can close."], "caution": "Some of these results are doubtful; see the notes after them.", "values": {"net_doping_per_cm3": [1e+18, 1e+19, 1e+20, 1e+21], "seebeck_coefficient_microvolt_per_K": {"300 K": [531, 337, 174, 71], "600 K": [666, 469, 279, 121], "900 K": [731, 533, 338, 158]}, "seebeck_coefficient_with_scattering_by_density_of_states_microvolt_per_K": {"300 K": [436, 243, 84, 22], "600 K": [560, 363, 178, 53], "900 K": [633, 437, 244, 85]}, "seebeck_coefficient_by_axis_microvolt_per_K": {"a": {"300 K": [515, 321, 159, 74], "600 K": [657, 460, 273, 126], "900 K": [731, 533, 339, 164]}, "b": {"300 K": [533, 339, 172, 86], "600 K": [676, 479, 291, 140], "900 K": [746, 549, 354, 175]}, "c": {"300 K": [570, 376, 204, 60], "600 K": [677, 479, 284, 103], "900 K": [723, 525, 328, 138]}}, "conductivity_over_relaxation_time_1e18_per_ohm_m_s": {"300 K": [0.026, 0.25, 2.3, 18], "600 K": [0.02, 0.2, 1.9, 16], "900 K": [0.016, 0.16, 1.6, 14]}, "conductivity_over_relaxation_time_by_axis_1e18_per_ohm_m_s": {"a": {"300 K": [0.047, 0.46, 3.9, 27], "600 K": [0.033, 0.32, 3.1, 24], "900 K": [0.026, 0.26, 2.5, 22]}, "b": {"300 K": [0.011, 0.11, 0.99, 7.7], "600 K": [0.0088, 0.088, 0.85, 7.5], "900 K": [0.0076, 0.076, 0.75, 6.8]}, "c": {"300 K": [0.019, 0.19, 2.0, 19], "600 K": [0.019, 0.19, 1.9, 16], "900 K": [0.015, 0.15, 1.5, 12]}}, "undoped_seebeck_coefficient_microvolt_per_K": {"900 K": -426}, "undoped_seebeck_coefficient_with_scattering_by_density_of_states_microvolt_per_K": {"900 K": -818}, "undoped_seebeck_coefficient_by_axis_microvolt_per_K": {"a": {"900 K": -455}, "b": {"900 K": -584}, "c": {"900 K": -205}}, "undoped_conductivity_over_relaxation_time_1e18_per_ohm_m_s": {"900 K": 0.00043}, "undoped_conductivity_over_relaxation_time_by_axis_1e18_per_ohm_m_s": {"a": {"900 K": 0.00071}, "b": {"900 K": 0.00028}, "c": {"900 K": 0.00029}}, "undoped_carriers_of_each_sign_per_cm3": {"900 K": 7100000000000000.0}, "fermi_level_below_the_valence_band_top_eV": {"300 K": [-0.09, -0.03, 0.05, 0.18], "600 K": [-0.26, -0.14, -0.01, 0.16], "900 K": [-0.45, -0.28, -0.09, 0.12]}, "conductivity_mass_in_electron_masses": {"300 K": [1.1, 1.1, 1.2, 1.6], "600 K": [1.4, 1.4, 1.5, 1.8], "900 K": [1.7, 1.7, 1.8, 2.1]}, "seebeck_mass_in_electron_masses": {"300 K": [1.3, 1.4, 1.6, 2.4], "600 K": [1.9, 1.9, 2.0, 2.3], "900 K": [2.1, 2.1, 2.1, 2.2]}, "highest_power_factor_over_relaxation_time_1e10_W_per_m_K2_s": {"300 K": 9.4, "600 K": 24, "900 K": 34}, "doping_at_that_power_factor_per_cm3": {"300 K": 6e+20, "600 K": 7e+20, "900 K": 9e+20}, "seebeck_coefficient_at_that_power_factor_microvolt_per_K": {"300 K": 90, "600 K": 145, "900 K": 166}, "with_a_coefficient_of_at_least_100_microvolt_per_K": {"highest_power_factor_over_relaxation_time_1e10_W_per_m_K2_s": {"300 K": 9.3}, "doping_at_that_power_factor_per_cm3": {"300 K": 5e+20}, "seebeck_coefficient_at_that_power_factor_microvolt_per_K": {"300 K": 101}}, "gap_of_these_bands_eV": 1.56}, "structure": {"cell": {"a": 3.91, "b": 12.998, "c": 10.105}, "sites": [["Sr", "4c", 0, 0.2517, 0.25], ["Er", "4a", 0, 0, 0], ["Cu", "4c", 0, 0.5277, 0.25], ["S", "4c", 0, 0.9249, 0.25], ["S", "8f", 0, 0.3646, 0.5675]], "relaxed_in": "r²SCAN", "starting_structure": "a measured one from the Crystallography Open Database"}, "ground_state": {"method": "r²SCAN", "program": "our DFT code", "energy_above_hull_meV_per_atom": 0, "magnetic_order_without_4f_moments": "none"}, "notes_on_the_results": {"notes": ["The bands have a gap of 1.56 eV, against a gap of 1.57 eV without spin–orbit coupling. The 4f electrons of Er are held in the core. That leaves out their moments, which would scatter the carriers, and their levels, which may lie in the gap and trap them.", "Within 0.3 eV of their top, the valence bands have maxima at Γ (one valley), at Γ (one valley, 0.06 eV lower), at Γ (one valley, 0.17 eV lower) and at the zone-boundary point k = (0, 0, 0.5) (one valley, in one spin–orbit branch, 0.20 eV lower). Here k is in the reciprocal axes of the conventional cell. Valleys with a barrier of under 15 meV between them count as one. Where the coupling parts the spins, a valley that is named for a point may lie beside it.", "The undoped values hang on the gap, and the coefficient above all on the assumption that electrons and holes have the same relaxation time. At 900 K they hold only for a perfect crystal, since a real one's defects can outnumber so few carriers. At 900 K the coefficient can be tens of μV/K off, since the sums count no state over 18 kT from the Fermi level. At 300 and 600 K the gap is too wide for the sums to give them.", "The highest power factor is sought among the dopings of 10¹⁷ to 10²¹ per cm³ that give the coefficient the carriers' own sign, and leave the Fermi level within 0.5 eV of the gap. At 300 K its coefficient is under 100 μV/K in size, so the carriers' own conduction of heat would leave a poor thermoelectric."]}, "run_times": {"this_property": ["VASP, r²SCAN single point, 2 runs (12 atoms): 1.8 min (24 k-points, light settings) and 6.4 min (96 k-points) on 4 vCPUs (Intel Xeon).", "VASP, r²SCAN single point with band energies (12 atoms, 48 k-points, bands at 58 k-points): 8.1 min on 4 vCPUs (Intel Xeon).", "VASP, r²SCAN+SOC single point with band energies, 3 runs (12 atoms, 48 k-points): from 34 min (bands at 9 k-points) to 65 min (bands at 64 k-points) on 16 vCPUs (AMD EPYC), summing to 2.3 h.", "BoltzTraP2, band interpolation and Boltzmann transport (12 atoms, 18 bands, 77 irreducible k-points): 9 s on 4 vCPUs (AMD EPYC).", "BoltzTraP2, band interpolation and search for valleys (12 atoms, 18 bands, 77 irreducible k-points): 5 s on 4 vCPUs (AMD EPYC).", "Together these used 37 vCPU-hours."]}}